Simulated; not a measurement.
{"formula": "ZrP2S6", "space_group": "R3", "property": "effective masses", "method": {"name": "r²SCAN+rVV10 without spin–orbit coupling or phonons, as the bare bands' conductivity masses, averaged over each edge's carriers at 300 K", "program": "Our DFT code and BoltzTraP2 26.3.1", "known_error": "In our tests against HSE06 with spin–orbit coupling, r²SCAN's mean masses were 8% off for the electrons of 12 semiconductors and 13% off for the holes of nine, which were mostly too light."}, "notes": ["A carrier's mass is the harmonic mean over directions.", "The distance to the next band is the least at one k-point, among the states within 0.1 eV of the edge.", "Coordinates of k are in the reciprocal axes of the conventional cell.", "The remaining notes are on the crystal's structure and ground state.", "The gap in r²SCAN+rVV10 is typically 20 to 30% too narrow, by our tests."], "caution": "The crystal's structure or ground state is in some doubt; see the notes after the results.", "structure": {"cell": {"a": 6.161, "c": 19.388}, "sites": [["Zr", "3a", 0, 0, 0], ["P", "3a", 0, 0, 0.2763], ["P", "3a", 0, 0, 0.3894], ["S", "9b", 0.0316, 0.3372, 0.0848], ["S", "9b", 0.0341, 0.699, 0.9143]], "relaxed_in": "r²SCAN+rVV10", "starting_structure": "a calculated one from the Alexandria database"}, "values": {"electron_mass_mₑ": 1.6, "electron_masses_by_direction_mₑ": {"in the ab plane": 1.4, "along c": 2.7}, "electron_density_of_states_mass_mₑ": 4.7, "effective_density_of_conduction_states_at_300_K_per_cm3": 2.6e+20, "conduction_bottom_at": "near k = (0.25, 0.25, 0.02)", "distance_to_the_next_conduction_band_eV": 0.24, "hole_mass_mₑ": 1.7, "hole_masses_by_direction_mₑ": {"in the ab plane": 1.2, "along c": 7.4}, "hole_density_of_states_mass_mₑ": 5.8, "effective_density_of_valence_states_at_300_K_per_cm3": 3.5e+20, "valence_top_at": "near k = (0.61, −0.32, 0.95)", "distance_to_the_next_valence_band_eV": 0.3}, "ground_state": {"method": "r²SCAN+rVV10", "program": "our DFT code", "energy_above_hull_meV_per_atom": 11, "magnetic_order": "none"}, "repeats": [{"of": "a calculation of effective masses", "report": ["Carrier masses, on the structure that our DFT code relaxed, by BoltzTraP2 on VASP's bands in r²SCAN+rVV10 without spin–orbit coupling, whose gap is 2.10 eV. They are averaged over the carriers in all of a band edge's valleys at 300 K, with one relaxation time. Below, k is in the reciprocal axes of the conventional cell.", "Electrons, whose edge lies at a point near k = (0.25, 0.25, 0.02): 1.39 mₑ in the ab plane and 2.76 along c, with a harmonic mean of 1.66. Their density-of-states mass, with all bands and valleys, is 4.73 mₑ. At the edge's own wavevector, the next band lies 0.44 eV higher. Among the states within 0.1 eV of the edge, that vertical distance falls to about 0.24 eV.", "Holes, whose edge lies at a point near k = (0.61, −0.31, 0.95): 1.25 mₑ in the ab plane and 7.44 along c, with a harmonic mean of 1.73. Their density-of-states mass, with all bands and valleys, is 5.85 mₑ. At the edge's own wavevector, the next band lies 0.61 eV lower. Among the states within 0.1 eV of the edge, that vertical distance falls to about 0.30 eV.", "Each run chooses its own uniform k-mesh, which here has 245 points, so part of any difference from another run may be the mesh's."], "run_times": {"this_calculation": ["BoltzTraP2, band interpolation and Boltzmann transport (9 atoms, 5 bands, 516 irreducible k-points): 8 s on 4 vCPUs (AMD EPYC)."]}}], "notes_on_the_results": {"notes": ["The remaining notes are on the crystal's structure and ground state.", "The crystal lies 11 meV per atom above another structure of this formula, one from the Materials Project in space group P4_2/m."]}, "run_times": {"this_property": ["Our DFT code, r²SCAN+rVV10 single point with band energies, 2 runs (9 atoms, 4×4×4 k-mesh): 8 s (bands at 2 k-points) and 13 s (bands at 43 k-points) on 4 vCPUs (AMD EPYC).", "Our DFT code, r²SCAN+rVV10 single point with band energies, 4 runs (9 atoms, 4×4×4 k-mesh): from 8 s (bands at 243 k-points) to 14 s (bands at 320 k-points) on 16 vCPUs (AMD EPYC), summing to 46 s.", "BoltzTraP2, band interpolation and Boltzmann transport (9 atoms, 5 bands, 516 irreducible k-points): 7 s on 4 vCPUs (AMD EPYC).", "Together these used 14 vCPU-minutes."]}}